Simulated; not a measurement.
{"formula": "Ti2TaRu", "space_group": "P4/mmm", "property": "Bader charges", "method": {"name": "r²SCAN, with Bader's analysis of the density", "program": "our DFT code", "known_error": "In our tests on over 100 crystals, our DFT code's and VASP's mean charges of an element differed by 0.01 e in the median, and by about 0.3 e at most, in perchlorates, where our DFT code's match a calculation with all the electrons."}, "notes": ["A Bader charge is not an oxidation state: in a salt it's usually smaller, and in an alloy it also counts how the atoms share the space.", "Our own script averages the atoms' charges, and gives any maximum of the density on a bond between two like atoms of a non-metal or metalloid to those atoms.", "Electrons between the atoms, as in an electride, count as an atom's unless the density has a maximum there.", "The values leave out spin–orbit coupling."], "values": {"mean_charges_e": {"Ti": 1.2, "Ta": -0.78, "Ru": -1.62}, "mean_basin_volumes_Å3": {"Ti": 10.3, "Ta": 22.4, "Ru": 20.7}}, "structure": {"cell": {"a": 3.068, "c": 6.77}, "sites": [["Ti", "2g", 0, 0, 0.2762], ["Ta", "1c", 0.5, 0.5, 0], ["Ru", "1d", 0.5, 0.5, 0.5]], "relaxed_in": "r²SCAN", "starting_structure": "a calculated one from the Alexandria database"}, "ground_state": {"method": "r²SCAN", "program": "our DFT code", "energy_above_hull_meV_per_atom": 41, "magnetic_order": "none"}, "run_times": {"this_property": ["Our DFT code, r²SCAN single point with Bader charges (4 atoms, 3,150 k-points): 19 s on 4 vCPUs (AMD EPYC)."]}}